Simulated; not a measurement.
{"formula": "YRh2Ir3", "space_group": "P6/mmm", "property": "electric field gradients and quadrupole couplings", "method": {"name": "r²SCAN", "program": "dft", "known_error": "These runs use's own PAW data, which differ from the ground state's."}, "notes": ["The gradients are for atoms at rest. Vzz is the tensor's principal value of largest size. A coupling is the size of eQVzz/h, for the isotope's tabulated quadrupole moment Q (Stone, IAEA, INDC(NDS)-0833, 2021).", "Spin–orbit coupling is left out, which can move the gradients at and beside Ir. In our tests it moved some heavy elements' by next to nothing, and Bi's in Bi₂Se₃ by over half."], "caution": "Some of these results are doubtful; see the notes after them.", "values": {"sites": {"Y": {"Vzz_1e21_V_per_m2": 7.28, "asymmetry": 0.0}, "Rh": {"Vzz_1e21_V_per_m2": -2.6, "asymmetry": 0.0}, "Ir": {"Vzz_1e21_V_per_m2": -10.0, "asymmetry": 0.49, "Vzz_axis": "at right angles to c", "isotope": "191Ir", "quadrupole_coupling_size_MHz": 198, "highest_NQR_line_MHz": 103}}}, "structure": {"cell": {"a": 5.219, "c": 4.307}, "sites": [["Y", "1a", 0, 0, 0], ["Rh", "2c", "1/3", "2/3", 0], ["Ir", "3g", 0.5, 0, 0.5]], "relaxed_in": "r²SCAN", "starting_structure": "a calculated one from the Alexandria database"}, "ground_state": {"method": "r²SCAN", "program": "dft", "energy_above_hull_meV_per_atom": 87, "magnetic_order": "none"}, "notes_on_the_results": {"notes": ["By Löwdin's projections in the DFT code, Ir's d orbitals hold 7.89 electrons, and dxy + dx²−y² − (dxz + dyz)/2 − dz² is +0.24, with z along the axis of Vzz. These counts move charge from anions to cations, so they compare only between sites with like neighbours, and to about 0.03 electron. A positive imbalance makes Vzz more positive, but uneven p orbitals, which aren't counted, often outweigh it.", "The gradient at Ir is less sure than the known error says.", "At Y and Rh, a coarser mesh of k-points may change the gradient by up to a quarter, or by 0.04 × 10²¹ V/m² where it is small."]}, "run_times": {"this_property": ["r²SCAN single point with electric field gradients (6 atoms, 4,864 k-points): 84 s on 4 vCPUs (Intel Xeon).", "r²SCAN single point with electric field gradients on a coarser k-mesh as a check (6 atoms, 2,160 k-points): 27 s on 4 vCPUs (Intel Xeon).", "r²SCAN single point (6 atoms, 1,200 k-points): 19 s on 4 vCPUs (Intel Xeon).", "Together these used 8.7 vCPU-minutes."]}}